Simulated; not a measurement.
{"formula": "MgNbRuIr", "space_group": "F-43m", "property": "band gap", "method": {"name": "HSE06, without phonons or spin–orbit coupling, but for the values that name the coupling", "program": "dft", "known_error": "In our tests HSE06 closed several narrow gaps, of up to 0.3 eV, and an optical one of 0.75 eV. A zero can also be false where the real crystal has a lower symmetry."}, "structure": {"cell": {"a": 6.244}, "sites": [["Mg", "4a", 0, 0, 0], ["Nb", "4b", 0.5, 0.5, 0.5], ["Ru", "4c", 0.25, 0.25, 0.25], ["Ir", "4d", 0.75, 0.75, 0.75]], "relaxed_in": "r²SCAN", "starting_structure": "a calculated one from the Open Quantum Materials Database"}, "values": {"band_gap_eV": 0.0, "band_gap_with_spin_orbit_eV": 0.0}, "ground_state": {"method": "r²SCAN", "program": "dft", "energy_above_hull_meV_per_atom": 0, "band_gap_eV": 0.0, "band_gap_with_spin_orbit_eV": 0.0, "magnetic_order": "none"}, "notes_on_the_results": {"notes": ["The valence and conduction bands overlap, by at least 0.09 eV.", "When HSE06 is made self-consistent with spin–orbit coupling, any gap is still under 0.05 eV.", "The remaining notes are on the crystal's structure and ground state.", "Spin–orbit coupling takes the ground state's density of states at the Fermi level from 0.03 to 0.00 per eV per atom."]}, "run_times": {"this_property": ["HSE06 single point with band energies (4 atoms, 6×6×6 k-mesh, bands at 4 k-points): 41 s on 16 vCPUs (AMD EPYC).", "HSE06+SOC single point with band energies, 14 runs (4 atoms, 6×6×6 k-mesh): from 99 s (bands at 11 k-points) to 2.3 min (bands at 15 k-points) on 16 vCPUs (AMD EPYC), summing to 28 min.", "Together these used 7.8 vCPU-hours."]}}